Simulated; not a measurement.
{"material": "amorphous SiO₂/largely crystalline HfO₂ with an oxide layer of 50% Tb and 50% Ti", "family": "dipole layers between amorphous silica and largely crystalline hafnia", "design": {"dopant": "Tb", "codopant": "Ti", "share": 50}, "added_cations_1e14_per_cm2": {"Tb": 3.63, "Ti": 3.63}, "method": "Learned potentials made this structure. NEP89 quenched the two films, and PET-MAD relaxed them, and then, with every mass set to 25 u, melted the middle of the stack at 5000 K, held it at 3200 K for 4.5 ps, cooled it to 1400 K in 9 ps and then to 100 K, and relaxed it. r²SCAN in our DFT code at 500 eV (PAW, Γ point, dipole correction) then relaxed it for up to 12 steps, towards 0.12 eV/Å. Atoms tagged 0 stayed where the potentials put them, and those tagged 2 moved as one body. The undoped stacks' and crystalline oxides' values were calculated beforehand in our DFT code, with the same PAW files. A threshold shift is the vacuum step of a blank, which is the same stack with a layer of HfO₂, less this stack's. The learned potential is poor for open 4f shells, so it melted Y in place of Tb, and only the DFT relaxation tells the two apart. There Tb is trivalent, with its 4f electrons held in the core, so their levels are left out of the gap.", "check_against_measurements": "This method missed its check: for six elements, differences between mean shifts were 0.32 V off, where 0.25 was allowed and predicting no change gives 0.44. That supports a large change's direction, and not its size. The other quantities are unchecked. No measured shift was compared for Tb. Measured with Ti alone, in other stacks: about +0.25 V for 1 nm of its oxide (Maeng et al., Applied Physics Letters 96, 082905, 2010).", "limits": "There is no silicon channel, gate metal or fixed charge, and the layer was put at the interface by hand. The potentials have no explicit long-range electrostatics. PET-MAD's energies favour large dipoles more than r²SCAN's do, so it probably exaggerates differences between layers. The slab's free faces can set its gap. The melt's height is fixed by an assumed volume for each oxide, which the added thickness mostly repeats.", "note": "This is one small glass. Its step scatters from glass to glass by 0.6 to 1.2 V, depending on the layer, so only the mean of many is a prediction. A state's shares are as our DFT code divides it among the atoms, and another division would give other shares.", "caution": "Some of these results are doubtful; see the notes after them.", "zero_of_the_shifts": "The blank only adds HfO₂ to HfO₂, which should shift nothing, yet its vacuum step lies 0.26 ± 0.05 V from that of the stack with no layer, for an unknown cause. So the zero of these shifts is unsure by about that much, and those from the blank were mostly more negative than the measured ones. This layer's mean shift is negative from the blank and positive from the stack with no layer, so the calculation doesn't show which way it moves a threshold.", "threshold_shift_of_all_cells_V": {"mean": -0.234, "standard_error": 0.068, "cells": 128, "mean_from_the_stack_with_no_layer": 0.031}, "r2SCAN": {"vacuum_step_hafnia_less_silica_eV": -1.436, "slab_gap_eV": 2.827, "highest_filled_state_shares": {"O": 0.95, "Si": 0.02, "Hf": 0.0, "Ti": 0.01, "Tb": 0.02}, "lowest_empty_state_shares": {"O": 0.2, "Si": 0.0, "Hf": 0.04, "Ti": 0.76, "Tb": 0.0}, "threshold_shift_V": 0.018, "largest_force_left_eV_per_angstrom": 0.11, "dopants": {"Tb": {"effective_coordination_number": 6.0, "oxygen_bond_angstrom": 2.335, "share_of_its_oxygens_on_Si": 0.33, "share_of_its_oxygens_on_Hf": 0.57}, "Ti": {"effective_coordination_number": 4.04, "oxygen_bond_angstrom": 1.853, "share_of_its_oxygens_on_Si": 0.27, "share_of_its_oxygens_on_Hf": 0.67}}, "Si_O_Si_bridges": 43, "oxygens_on_one_Si": 10, "O_O_bonds": 0}, "structure_from_the_learned_potentials": {"cell_angstrom": [10.5, 10.5, 29.0], "elements": "O O O O O O Si O O O O O Si Si O O Si O O Si O O Si Si O O O Si O Si Si O O O O O Si O O O Si O O Si Si Si O Si Si Si Si Si O O Si Si O O O O O Si O O Si O O O O O O O Hf O Hf Hf O Hf Hf Hf O Hf O O O O O O O Hf Hf O Hf Hf O O O O Hf O O O Hf O O O O Hf O O O O O Hf O O O Hf Hf Hf O Hf O O O Hf Hf O O O O O O O O O O Hf Hf O O O Hf O Ti O O O O O O Tb O O Ti O O Ti Tb Tb Ti O O O O Tb", "tags": "1101110100001111010000111111010101100110101000101111100111111001100000012111212122221221212121112122112121121112211121111222212211221222212111221111111111111111111111", "positions_angstrom": [[0.165, 0.551, 13.615], [1.67, 8.148, 11.783], [5.738, 10.232, 6.232], [4.777, 7.062, 13.084], [2.847, 5.118, 13.026], [4.185, 1.169, 10.812], [6.43, 6.566, 7.46], [0.904, 5.657, 11.326], [1.25, 0.537, 7.345], [0.655, 1.933, 5.225], [3.642, 8.702, 6.67], [6.142, 5.999, 8.982], [4.26, 0.921, 15.083], [5.07, 6.704, 9.983], [10.071, 1.295, 8.988], [5.865, 9.448, 13.06], [0.728, 7.141, 7.861], [2.249, 1.925, 9.363], [9.621, 7.134, 5.315], [8.644, 1.46, 8.2], [10.139, 5.967, 7.619], [3.02, 0.403, 5.552], [4.363, 5.552, 12.669], [9.743, 0.399, 12.336], [7.4, 7.315, 12.813], [9.163, 5.463, 12.831], [9.611, 7.543, 11.424], [2.076, 3.774, 13.528], [0.461, 9.756, 5.12], [5.967, 7.98, 12.454], [0.999, 1.764, 8.382], [4.551, 5.561, 11.036], [2.16, 6.698, 7.209], [0.903, 7.442, 9.423], [4.659, 2.347, 15.773], [4.944, 6.432, 6.746], [1.363, 0.512, 5.729], [7.866, 2.404, 9.305], [4.517, 8.351, 16.407], [7.773, 0.113, 7.973], [3.337, 0.714, 9.495], [8.379, 9.39, 5.803], [2.817, 0.317, 15.428], [7.14, 9.61, 6.86], [4.124, 10.233, 6.61], [3.674, 7.267, 7.381], [4.567, 1.153, 13.503], [10.28, 2.947, 6.21], [0.614, 7.187, 10.965], [8.996, 7.147, 12.901], [1.702, 9.687, 11.244], [8.36, 2.859, 10.812], [0.512, 3.8, 13.119], [0.056, 8.493, 7.266], [9.87, 8.713, 5.813], [3.531, 1.249, 12.304], [8.447, 10.001, 12.766], [0.189, 10.194, 11.168], [7.28, 3.512, 11.779], [5.893, 4.32, 16.417], [9.627, 3.924, 10.689], [9.252, 5.818, 6.262], [8.962, 2.128, 6.748], [5.729, 7.915, 10.838], [10.3, 4.662, 11.94], [9.746, 4.379, 5.619], [3.961, 7.389, 8.976], [6.796, 8.162, 7.524], [7.65, 5.815, 6.668], [4.055, 0.388, 8.103], [0.745, 3.134, 7.525], [2.507, 9.868, 9.872], [5.167, 6.656, 22.35], [4.539, 3.989, 19.692], [6.268, 9.085, 16.823], [7.795, 5.203, 16.907], [5.166, 2.772, 23.824], [6.98, 7.518, 19.581], [3.416, 4.068, 23.454], [10.301, 9.196, 19.931], [1.667, 2.773, 23.826], [6.918, 9.32, 23.451], [10.417, 0.29, 22.065], [6.916, 2.819, 21.869], [7.492, 7.603, 17.58], [5.169, 8.025, 23.821], [5.166, 10.465, 23.876], [1.692, 7.587, 15.805], [3.415, 2.818, 21.869], [3.575, 2.158, 19.612], [3.417, 9.319, 23.451], [8.203, 9.338, 19.869], [6.914, 4.069, 23.454], [10.362, 2.436, 19.498], [5.761, 9.188, 19.032], [1.693, 1.835, 20.257], [3.417, 0.291, 22.062], [8.179, 3.399, 16.114], [8.665, 6.655, 22.352], [10.42, 8.069, 21.865], [8.516, 1.631, 20.267], [7.699, 9.151, 15.352], [10.417, 9.316, 23.452], [9.749, 5.68, 17.355], [3.418, 5.541, 22.064], [3.235, 7.576, 18.518], [5.286, 1.256, 20.291], [1.666, 6.655, 22.349], [6.859, 5.486, 18.873], [2.968, 5.276, 17.506], [5.252, 4.486, 13.612], [8.667, 8.024, 23.822], [8.666, 10.466, 23.88], [7.022, 3.8, 19.884], [10.403, 0.427, 18.948], [7.217, 0.352, 17.483], [10.418, 2.816, 21.872], [6.676, 2.09, 16.394], [10.322, 5.862, 19.268], [3.587, 9.033, 19.78], [9.931, 7.792, 14.042], [5.168, 1.406, 22.351], [3.418, 8.068, 21.867], [1.666, 5.214, 23.877], [5.166, 5.215, 23.878], [3.41, 5.697, 19.473], [1.667, 1.405, 22.353], [8.668, 2.774, 23.826], [1.744, 9.342, 20.252], [4.02, 6.044, 15.331], [8.663, 5.214, 23.88], [6.915, 5.541, 22.064], [1.658, 6.336, 20.273], [6.92, 8.069, 21.866], [1.666, 8.023, 23.82], [6.919, 0.293, 22.063], [1.668, 10.464, 23.879], [7.033, 0.448, 19.454], [10.416, 4.069, 23.455], [10.449, 7.832, 18.552], [5.038, 6.842, 20.242], [8.745, 6.724, 20.295], [8.669, 1.406, 22.354], [10.414, 5.541, 22.066], [3.181, 7.12, 16.581], [9.034, 4.097, 19.604], [2.682, 2.575, 12.612], [0.344, 2.484, 17.418], [7.304, 1.671, 14.446], [3.417, 0.227, 18.722], [2.564, 10.417, 12.429], [9.59, 7.88, 16.293], [1.142, 4.204, 19.017], [5.586, 0.132, 15.59], [7.186, 10.326, 14.019], [6.731, 2.536, 18.474], [7.887, 5.976, 15.185], [1.697, 3.733, 17.221], [1.29, 9.386, 14.387], [1.517, 0.498, 17.372], [4.42, 4.372, 15.411], [0.249, 9.734, 16.218], [2.334, 3.711, 15.159], [9.085, 1.671, 11.635], [2.906, 2.55, 17.717], [7.515, 4.067, 13.846]]}, "structure_after_r2SCAN": {"cell_angstrom": [10.5, 10.5, 29.0], "elements": "O O O O O O Si O O O O O Si Si O O Si O O Si O O Si Si O O O Si O Si Si O O O O O Si O O O Si O O Si Si Si O Si Si Si Si Si O O Si Si O O O O O Si O O Si O O O O O O O Hf O Hf Hf O Hf Hf Hf O Hf O O O O O O O Hf Hf O Hf Hf O O O O Hf O O O Hf O O O O Hf O O O O O Hf O O O Hf Hf Hf O Hf O O O Hf Hf O O O O O O O O O O Hf Hf O O O Hf O Ti O O O O O O Tb O O Ti O O Ti Tb Tb Ti O O O O Tb", "tags": "1101110100001111010000111111010101100110101000101111100111111001100000012111212122221221212121112122112121121112211121111222212211221222212111221111111111111111111111", "positions_angstrom": [[0.096, 0.386, 13.575], [1.601, 8.067, 11.779], [5.738, 10.232, 6.232], [4.738, 6.854, 13.128], [2.795, 4.986, 13.055], [4.181, 1.064, 10.824], [6.43, 6.566, 7.46], [0.866, 5.568, 11.317], [1.25, 0.537, 7.345], [0.655, 1.933, 5.225], [3.642, 8.702, 6.67], [6.142, 5.999, 8.982], [4.204, 0.692, 15.111], [5.032, 6.647, 9.972], [10.071, 1.298, 8.984], [5.792, 9.276, 13.108], [0.728, 7.141, 7.861], [2.243, 1.885, 9.377], [9.621, 7.134, 5.315], [8.644, 1.46, 8.2], [10.139, 5.967, 7.619], [3.02, 0.403, 5.552], [4.293, 5.389, 12.596], [9.682, 0.257, 12.288], [7.344, 7.139, 12.864], [9.116, 5.329, 12.785], [9.539, 7.418, 11.376], [2.015, 3.615, 13.504], [0.461, 9.756, 5.12], [5.91, 7.806, 12.506], [0.999, 1.764, 8.382], [4.436, 5.481, 10.966], [2.16, 6.698, 7.209], [0.89, 7.401, 9.428], [4.581, 2.074, 15.9], [4.944, 6.432, 6.746], [1.363, 0.512, 5.729], [7.833, 2.38, 9.283], [4.564, 8.011, 16.337], [7.773, 0.113, 7.973], [3.321, 0.66, 9.498], [8.379, 9.39, 5.803], [2.776, 0.045, 15.41], [7.14, 9.61, 6.86], [4.124, 10.233, 6.61], [3.674, 7.267, 7.381], [4.481, 1.052, 13.544], [10.28, 2.947, 6.21], [0.56, 7.095, 10.952], [8.948, 6.998, 12.854], [1.66, 9.6, 11.206], [8.33, 2.764, 10.801], [0.457, 3.673, 13.092], [0.056, 8.493, 7.266], [9.87, 8.713, 5.813], [3.49, 1.135, 12.3], [8.407, 9.806, 12.684], [0.147, 10.101, 11.105], [7.265, 3.432, 11.764], [6.118, 3.908, 15.954], [9.633, 3.781, 10.666], [9.252, 5.818, 6.262], [8.962, 2.128, 6.748], [5.682, 7.801, 10.897], [10.27, 4.548, 11.912], [9.746, 4.379, 5.619], [3.961, 7.389, 8.976], [6.796, 8.162, 7.524], [7.65, 5.815, 6.668], [4.055, 0.388, 8.103], [0.745, 3.134, 7.525], [2.481, 9.81, 9.845], [5.035, 6.433, 22.318], [4.441, 3.815, 19.7], [6.261, 8.853, 16.777], [7.9, 4.808, 16.944], [5.034, 2.549, 23.791], [6.884, 7.301, 19.524], [3.284, 3.845, 23.421], [10.185, 8.985, 19.887], [1.535, 2.55, 23.794], [6.786, 9.096, 23.419], [10.285, 0.066, 22.033], [6.784, 2.595, 21.837], [7.51, 7.448, 17.584], [5.037, 7.801, 23.789], [5.034, 10.241, 23.843], [1.743, 7.338, 15.714], [3.283, 2.594, 21.836], [3.43, 1.973, 19.58], [3.285, 9.095, 23.419], [8.089, 9.114, 19.9], [6.782, 3.845, 23.421], [10.211, 2.204, 19.471], [5.666, 8.979, 18.969], [1.567, 1.597, 20.229], [3.285, 0.067, 22.03], [8.319, 2.995, 16.294], [8.533, 6.431, 22.319], [10.288, 7.846, 21.833], [8.385, 1.39, 20.241], [7.687, 8.943, 15.309], [10.285, 9.093, 23.42], [9.83, 5.378, 17.344], [3.286, 5.318, 22.032], [3.199, 7.442, 18.532], [5.122, 1.005, 20.259], [1.534, 6.431, 22.317], [6.717, 5.257, 18.708], [2.628, 5.193, 17.651], [5.191, 4.269, 13.44], [8.535, 7.8, 23.79], [8.534, 10.242, 23.848], [6.777, 3.612, 19.824], [10.279, 0.2, 18.89], [7.206, 0.113, 17.494], [10.286, 2.593, 21.839], [6.698, 1.819, 16.372], [10.226, 5.623, 19.289], [3.468, 8.931, 19.771], [9.905, 7.622, 13.982], [5.036, 1.182, 22.319], [3.286, 7.844, 21.834], [1.534, 4.991, 23.844], [5.034, 4.991, 23.846], [3.307, 5.56, 19.515], [1.534, 1.181, 22.321], [8.536, 2.55, 23.794], [1.626, 9.156, 20.254], [4.055, 5.569, 15.593], [8.531, 4.991, 23.847], [6.783, 5.317, 22.032], [1.537, 6.144, 20.263], [6.788, 7.846, 21.834], [1.534, 7.8, 23.788], [6.787, 0.069, 22.031], [1.536, 10.241, 23.847], [6.908, 0.207, 19.441], [10.284, 3.845, 23.423], [10.344, 7.588, 18.552], [4.983, 6.604, 20.23], [8.598, 6.459, 20.262], [8.537, 1.183, 22.322], [10.282, 5.318, 22.033], [3.153, 6.879, 16.608], [8.834, 3.863, 19.484], [2.63, 2.469, 12.528], [0.24, 2.296, 17.41], [7.279, 1.47, 14.406], [3.268, 0.062, 18.653], [2.521, 10.309, 12.402], [9.533, 7.572, 16.253], [0.969, 3.93, 19.111], [5.553, -0.092, 15.572], [7.19, 10.125, 13.985], [6.514, 2.323, 18.438], [8.065, 5.7, 15.272], [1.533, 3.605, 17.266], [1.225, 9.153, 14.318], [1.381, 0.336, 17.285], [4.447, 3.966, 15.201], [0.198, 9.456, 16.168], [2.301, 3.449, 15.104], [8.992, 1.529, 11.612], [2.788, 2.458, 17.72], [7.495, 3.88, 13.866]]}, "notes_on_the_results": {"known_limit": "Where our DFT code holds a lanthanide's 4f shell in the core, it uses pslibrary's PAW files with an added f projector. That projector was set by agreement with VASP, so a repeat in VASP isn't wholly independent. "}, "run_times": ["melt and quench of 2 cells with the learned potential PET-MAD, 64 runs (166 atoms): 2,041 to 7,983 s each on 4 vCPUs (AMD EPYC, Intel Xeon).", "r²SCAN relaxation in our DFT code, 128 runs (166 atoms): 125 to 1,268 s each on 16 vCPUs (AMD EPYC, Intel Xeon).", "HSE06 single point in our DFT code, 4 runs (166 atoms): 578 to 921 s each on 16 vCPUs (AMD EPYC, Intel Xeon)."]}